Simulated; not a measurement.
{"formula": "Nb7B6C3", "space_group": "Cmmm", "property": "plasma frequency and Fermi velocity", "method": {"name": "r²SCAN", "program": "The DFT code and BoltzTraP2 26.3.1", "known_error": "In our tests on 28 metals, its plasma frequencies missed the measured ones by 13% in the median and were mostly too high, most of all in the magnets Fe and FeSn, at 1.7 and 2.6 times the measured."}, "notes": ["BoltzTraP2 interpolated the bands from 1607 irreducible k-points. The sums over the Fermi surface are at 300 K, without spin–orbit coupling. The plasma frequency is Drude's, unscreened. All electrons are taken to have one mean free path λ, which isn't calculated. Correlations that make electrons heavier are left out."], "caution": "Some of these results are doubtful; see the notes after them.", "values": {"plasma_frequency_eV": 3.04, "rms_fermi_velocity_1e5_m_per_s": 4.62, "resistivity_times_mean_free_path_1e-16_ohm_m2": 26.8, "lowest_plasma_frequency_eV": 2.08, "highest_plasma_frequency_eV": 3.58, "resistivity_times_mean_free_path_along_best_axis_1e-16_ohm_m2": 20.4, "resistivity_times_mean_free_path_along_worst_axis_1e-16_ohm_m2": 52.3}, "structure": {"cell": {"a": 3.136, "b": 33.154, "c": 3.246}, "sites": [["Nb", "2a", 0, 0, 0], ["Nb", "4i", 0, 0.1306, 0], ["Nb", "4i", 0, 0.2905, 0], ["Nb", "4j", 0, 0.4323, 0.5], ["B", "4j", 0, 0.1817, 0.5], ["B", "4j", 0, 0.2365, 0.5], ["B", "4j", 0, 0.3478, 0.5], ["C", "2c", 0.5, 0, 0.5], ["C", "4i", 0, 0.066, 0]], "relaxed_in": "r²SCAN", "starting_structure": "a measured one from the Crystallography Open Database"}, "ground_state": {"method": "r²SCAN", "program": "dft", "energy_above_hull_meV_per_atom": 0, "magnetic_order": "none"}, "notes_on_the_results": {"notes": ["The plasma frequency is 3.58 eV along a, 3.27 along c and 2.08 along b, with a root mean square of 3.04.", "The resistivity times λ is 20.4 × 10⁻¹⁶ Ω m² along a, 22.9 along c and 52.3 along b, with a harmonic mean of 26.8.", "These figures aren't quite converged: between the two densest k-meshes that were used, the lowest, the middle and the highest plasma frequency differ by 0.07, 0.15 and 0.10 eV, and their root mean square by 4%.", "A check of the slopes at some points suggests that the interpolation makes the plasma frequency about 4% too low."]}, "run_times": {"this_property": ["r²SCAN single point with band energies, 8 runs (16 atoms, 560 k-points): from 10 s (bands at 128 k-points) to 27 s (bands at 690 k-points) on 16 vCPUs, summing to 2.6 min.", "BoltzTraP2, band interpolation and Boltzmann transport, 4 runs (16 atoms, 8 bands): from 4 s (128 irreducible k-points) to 15 s (1,607 irreducible k-points) on 4 vCPUs (Intel Xeon), summing to 28 s.", "Together these used 44 vCPU-minutes."]}}